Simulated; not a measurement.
{"material": "amorphous SiO₂/largely crystalline HfO₂ with an oxide layer of 75% U and 25% Be", "family": "dipole layers between amorphous silica and largely crystalline hafnia", "design": {"dopant": "Be", "codopant": "U", "share": 75}, "added_cations_1e14_per_cm2": {"Be": 1.81, "U": 5.44}, "method": "Learned potentials made this structure. NEP89 quenched the two films, and PET-MAD relaxed them, and then, with every mass set to 25 u, melted the middle of the stack at 5000 K, held it at 3200 K for 4.5 ps, cooled it to 1400 K in 9 ps and then to 100 K, and relaxed it. r²SCAN at 500 eV (PAW, Γ point, dipole correction) then relaxed it for up to 12 steps, towards 0.12 eV/Å. Atoms tagged 0 stayed where the potentials put them, and those tagged 2 moved as one body. The undoped stacks' and crystalline oxides' values were calculated beforehand in the DFT code, with the same PAW files. A threshold shift is the vacuum step of a blank, which is the same stack with a layer of HfO₂, less this stack's.", "check_against_measurements": "This method missed its check: for six elements, differences between mean shifts were 0.32 V off, where 0.25 was allowed and predicting no change gives 0.44. That supports a large change's direction, and not its size. The other quantities are unchecked. No measured shift was compared for Be. No measured shift was compared for U.", "limits": "There is no silicon channel, gate metal or fixed charge, and the layer was put at the interface by hand. The potentials have no explicit long-range electrostatics. PET-MAD's energies favour large dipoles more than r²SCAN's do, so it probably exaggerates differences between layers. The slab's free faces can set its gap. The melt's height is fixed by an assumed volume for each oxide, which the added thickness mostly repeats.", "note": "This is one small glass. Its step scatters from glass to glass by 0.6 to 1.2 V, depending on the layer, so only the mean of many is a prediction. A state's shares are as the DFT code divides it among the atoms, and another division would give other shares.", "zero_of_the_shifts": "The blank only adds HfO₂ to HfO₂, which should shift nothing, yet its vacuum step lies 0.26 ± 0.05 V from that of the stack with no layer, for an unknown cause. So the zero of these shifts is unsure by about that much, and those from the blank were mostly more negative than the measured ones. This layer's mean shift is negative from the blank and positive from the stack with no layer, so the calculation doesn't show which way it moves a threshold.", "threshold_shift_of_all_cells_V": {"mean": -0.044, "standard_error": 0.062, "cells": 123, "mean_from_the_stack_with_no_layer": 0.228}, "r2SCAN": {"vacuum_step_hafnia_less_silica_eV": -2.024, "slab_gap_eV": 1.503, "highest_filled_state_shares": {"O": 0.96, "Si": 0.03, "Hf": 0.0, "U": 0.01, "Be": 0.0}, "lowest_empty_state_shares": {"O": 0.12, "Si": 0.0, "Hf": 0.01, "U": 0.87, "Be": 0.0}, "threshold_shift_V": 1.228, "largest_force_left_eV_per_angstrom": 1.805, "dopants": {"Be": {"effective_coordination_number": 2.96, "oxygen_bond_angstrom": 1.541, "share_of_its_oxygens_on_Si": 0.29, "share_of_its_oxygens_on_Hf": 0.43}, "U": {"effective_coordination_number": 4.43, "oxygen_bond_angstrom": 2.009, "share_of_its_oxygens_on_Si": 0.07, "share_of_its_oxygens_on_Hf": 0.8}}, "Si_O_Si_bridges": 44, "oxygens_on_one_Si": 8, "O_O_bonds": 0}, "structure_from_the_learned_potentials": {"cell_angstrom": [10.5, 10.5, 30.0], "elements": "O Si O O Si O O O Si O O O Si Si O O Si O O Si Si Si O O O O O O O Si Si O O Si O Si Si O Si O O O O O O O Si O O Si O Si O Si O Si O O O Si O O O Si O O Si Si O O O O O O Hf O O Hf O Hf O Hf O O Hf O O O O O O Hf O O Hf Hf O O Hf O Hf O O O O O O Hf Hf Hf O Hf O Hf Hf O Hf O O O O Hf O O O Hf Hf O O Hf O O O Hf O O Hf O O O Hf O O O O O O U O U U O O U O O O O Be U O O O Be U O O O O O O O", "tags": "1110100111100111100000000110110111001101000010001111101001101001000010112221222212112121221121211111221121111122211211221122122112221211122212211111111111111111111111111111", "positions_angstrom": [[2.63, 10.466, 16.617], [2.67, 6.53, 15.895], [5.961, 6.159, 9.198], [5.727, 4.44, 7.412], [3.298, 8.075, 11.213], [9.86, 3.636, 6.012], [4.069, 10.345, 7.75], [7.523, 7.771, 10.48], [0.687, 1.804, 11.991], [6.811, 3.815, 9.727], [8.37, 4.39, 14.895], [3.89, 1.062, 5.408], [5.192, 7.603, 6.196], [6.116, 0.949, 11.054], [0.686, 5.231, 10.274], [3.218, 5.741, 9.219], [1.664, 6.229, 9.453], [2.062, 2.992, 5.76], [9.553, 6.292, 6.17], [6.739, 4.906, 8.569], [4.602, 10.347, 6.205], [10.162, 10.208, 6.638], [0.714, 2.523, 7.948], [4.682, 3.587, 5.324], [3.867, 2.398, 7.666], [9.421, 5.474, 17.022], [2.18, 1.348, 12.392], [0.279, 1.008, 5.84], [8.894, 2.298, 9.202], [8.459, 8.608, 9.433], [3.622, 2.554, 6.047], [1.909, 7.49, 10.508], [4.758, 1.204, 11.909], [7.835, 8.937, 11.609], [6.201, 0.14, 6.373], [4.479, 6.776, 9.04], [4.762, 6.794, 13.788], [0.476, 1.443, 10.422], [4.22, 1.172, 8.692], [3.125, 1.084, 9.883], [7.399, 4.626, 5.436], [4.439, 8.884, 5.498], [8.222, 4.952, 7.883], [5.248, 6.187, 5.401], [5.663, 1.136, 9.469], [1.017, 6.368, 7.877], [5.783, 4.693, 5.819], [9.318, 7.638, 8.505], [10.294, 5.716, 12.845], [10.415, 4.681, 11.609], [3.07, 9.59, 11.666], [3.294, 0.674, 11.462], [10.069, 1.098, 12.93], [8.778, 4.847, 6.336], [6.611, 10.0, 11.554], [7.301, 9.563, 6.875], [8.658, 9.953, 6.097], [0.713, 3.404, 12.192], [5.968, 5.74, 13.609], [10.303, 7.266, 7.261], [7.342, 1.966, 11.37], [10.142, 0.188, 8.192], [4.367, 7.405, 7.566], [8.052, 3.036, 10.38], [7.586, 9.566, 8.478], [0.325, 8.695, 6.607], [10.347, 1.604, 8.959], [0.586, 2.57, 6.332], [8.959, 4.11, 11.168], [6.732, 8.081, 6.473], [9.085, 9.531, 10.646], [4.386, 8.035, 10.023], [8.585, 9.546, 22.662], [5.085, 6.823, 22.861], [1.586, 8.297, 24.247], [6.448, 8.311, 20.283], [3.327, 1.901, 24.671], [10.332, 0.46, 23.141], [5.078, 4.293, 22.664], [10.332, 5.709, 23.148], [3.528, 2.528, 15.871], [5.087, 8.296, 24.251], [7.111, 8.5, 17.204], [3.154, 7.925, 16.604], [6.833, 0.459, 23.148], [3.836, 8.261, 20.605], [6.831, 1.898, 24.676], [3.069, 2.059, 18.282], [10.335, 9.592, 24.614], [1.583, 6.822, 22.859], [8.813, 7.35, 15.292], [8.359, 4.959, 20.223], [1.582, 1.573, 22.855], [0.637, 1.023, 18.102], [8.579, 3.045, 24.252], [5.09, 8.768, 16.617], [1.782, 9.636, 19.382], [0.662, 2.579, 20.241], [7.974, 3.78, 16.954], [4.008, 7.262, 12.413], [1.58, 3.045, 24.248], [6.838, 9.592, 24.624], [3.47, 6.132, 14.56], [6.909, 0.188, 21.073], [3.335, 7.153, 24.671], [4.704, 9.92, 18.341], [6.989, 3.184, 20.762], [2.04, 1.233, 19.776], [9.572, 1.59, 19.122], [5.047, 6.672, 20.202], [10.332, 1.898, 24.672], [3.333, 5.71, 23.146], [8.584, 6.823, 22.86], [4.799, 1.38, 17.288], [1.57, 4.656, 20.357], [8.582, 1.576, 22.859], [5.226, 5.111, 17.434], [0.185, 9.748, 15.484], [3.337, 9.595, 24.622], [10.336, 7.15, 24.675], [8.156, 10.166, 14.854], [1.783, 8.114, 20.657], [5.09, 9.543, 22.666], [5.083, 1.572, 22.862], [8.443, 10.347, 18.878], [8.586, 8.296, 24.249], [6.832, 5.708, 23.149], [7.211, 5.124, 18.416], [3.344, 5.669, 21.112], [3.332, 0.459, 23.145], [6.823, 4.341, 24.625], [1.589, 9.544, 22.661], [1.578, 6.556, 19.576], [5.079, 3.047, 24.25], [3.168, 3.023, 20.71], [10.203, 8.282, 20.948], [5.142, 9.915, 20.295], [8.574, 4.295, 22.667], [6.837, 7.149, 24.676], [1.58, 4.294, 22.665], [10.086, 5.706, 14.8], [10.325, 4.341, 24.622], [3.328, 4.344, 24.622], [5.429, 1.558, 19.326], [5.263, 7.995, 14.774], [5.408, 0.1, 15.985], [3.229, 5.274, 16.866], [1.275, 9.356, 17.145], [8.742, 1.916, 16.844], [8.308, 7.03, 17.369], [1.996, 3.256, 16.743], [3.491, 0.464, 21.039], [1.237, 4.108, 18.293], [5.122, 3.028, 20.71], [8.899, 3.459, 18.913], [4.812, 4.637, 19.33], [10.281, 8.39, 17.769], [10.258, 5.256, 21.006], [8.319, 8.594, 14.446], [9.534, 0.959, 14.984], [8.205, 8.36, 13.008], [0.569, 1.896, 15.353], [6.679, 5.646, 16.134], [6.983, 5.267, 14.624], [8.547, 9.228, 20.487], [6.002, 3.119, 17.042], [9.928, 0.408, 20.856], [1.102, 6.85, 15.665], [8.618, 6.915, 19.412], [0.947, 4.319, 15.414], [5.128, 6.986, 18.194], [6.68, 5.747, 21.073]]}, "structure_after_r2SCAN": {"cell_angstrom": [10.5, 10.5, 30.0], "elements": "O Si O O Si O O O Si O O O Si Si O O Si O O Si Si Si O O O O O O O Si Si O O Si O Si Si O Si O O O O O O O Si O O Si O Si O Si O Si O O O Si O O O Si O O Si Si O O O O O O Hf O O Hf O Hf O Hf O O Hf O O O O O O Hf O O Hf Hf O O Hf O Hf O O O O O O Hf Hf Hf O Hf O Hf Hf O Hf O O O O Hf O O O Hf Hf O O Hf O O O Hf O O Hf O O O Hf O O O O O O U O U U O O U O O O O Be U O O O Be U O O O O O O O", "tags": "1110100111100111100000000110110111001101000010001111101001101001000010112221222212112121221121211111221121111122211211221122122112221211122212211111111111111111111111111111", "positions_angstrom": [[1.775, 10.95, 16.142], [2.084, 6.956, 15.788], [5.988, 6.193, 9.192], [5.727, 4.44, 7.412], [3.066, 8.113, 11.146], [9.86, 3.636, 6.012], [4.069, 10.345, 7.75], [7.773, 7.856, 10.643], [0.676, 1.959, 11.958], [6.78, 3.801, 9.714], [7.881, 4.826, 14.588], [3.89, 1.062, 5.408], [5.192, 7.603, 6.196], [6.109, 0.911, 11.079], [0.711, 5.206, 10.215], [3.212, 5.742, 9.224], [1.654, 6.226, 9.393], [2.062, 2.992, 5.76], [9.553, 6.292, 6.17], [6.739, 4.906, 8.569], [4.602, 10.347, 6.205], [10.162, 10.208, 6.638], [0.714, 2.523, 7.948], [4.682, 3.587, 5.324], [3.867, 2.398, 7.666], [8.715, 5.938, 16.857], [2.143, 1.431, 12.359], [0.279, 1.008, 5.84], [8.843, 2.206, 9.197], [8.529, 8.668, 9.425], [3.622, 2.554, 6.047], [1.764, 7.58, 10.315], [4.74, 1.11, 11.937], [8.135, 9.142, 11.623], [6.201, 0.14, 6.373], [4.479, 6.776, 9.04], [4.377, 7.157, 13.737], [0.519, 1.583, 10.402], [4.22, 1.172, 8.692], [3.123, 1.156, 9.878], [7.399, 4.626, 5.436], [4.439, 8.884, 5.498], [8.222, 4.952, 7.883], [5.248, 6.187, 5.401], [5.654, 1.09, 9.499], [1.017, 6.368, 7.877], [5.783, 4.693, 5.819], [9.318, 7.638, 8.505], [10.026, 5.868, 12.596], [10.363, 4.721, 11.509], [2.928, 9.646, 11.558], [3.254, 0.71, 11.438], [9.904, 1.347, 12.768], [8.778, 4.847, 6.336], [6.763, 10.03, 11.593], [7.301, 9.563, 6.875], [8.658, 9.953, 6.097], [0.717, 3.553, 12.246], [5.612, 6.242, 13.347], [10.303, 7.266, 7.261], [7.265, 2.014, 11.424], [10.142, 0.188, 8.192], [4.367, 7.405, 7.566], [8.004, 2.983, 10.343], [7.586, 9.566, 8.478], [0.325, 8.695, 6.607], [10.347, 1.604, 8.959], [0.586, 2.57, 6.332], [8.973, 4.028, 11.09], [6.732, 8.081, 6.473], [9.209, 9.721, 10.497], [4.336, 7.928, 10.168], [7.676, 9.987, 22.362], [4.176, 7.264, 22.561], [0.677, 8.738, 23.947], [5.515, 8.721, 19.973], [2.418, 2.343, 24.371], [9.423, 0.902, 22.841], [4.169, 4.735, 22.365], [9.423, 6.151, 22.848], [2.913, 3.239, 15.742], [4.178, 8.738, 23.952], [6.418, 8.988, 16.92], [2.427, 8.442, 16.386], [5.924, 0.9, 22.848], [2.947, 8.613, 20.254], [5.922, 2.34, 24.376], [2.206, 2.447, 17.968], [9.426, 10.034, 24.314], [0.674, 7.264, 22.559], [8.246, 7.814, 15.098], [7.449, 5.403, 19.916], [0.673, 2.014, 22.555], [-0.188, 1.482, 17.842], [7.67, 3.487, 23.952], [4.424, 9.295, 16.347], [0.966, 10.103, 18.99], [-0.275, 2.955, 20.03], [7.297, 4.234, 16.673], [3.324, 7.298, 12.51], [0.67, 3.486, 23.948], [5.929, 10.034, 24.324], [3.466, 6.408, 14.992], [6.025, 0.589, 20.747], [2.426, 7.594, 24.371], [3.86, 10.391, 18.072], [6.094, 3.644, 20.458], [1.174, 1.697, 19.52], [8.727, 2.018, 18.851], [4.174, 7.074, 19.722], [9.422, 2.339, 24.372], [2.424, 6.151, 22.846], [7.675, 7.265, 22.56], [4.057, 1.931, 17.037], [0.687, 5.078, 20.115], [7.673, 2.017, 22.559], [4.43, 5.526, 16.835], [-0.903, 10.046, 15.222], [2.428, 10.036, 24.322], [9.427, 7.592, 24.375], [7.476, 10.789, 14.313], [0.866, 8.674, 20.348], [4.181, 9.985, 22.366], [4.174, 2.013, 22.562], [7.629, 10.775, 18.564], [7.677, 8.738, 23.949], [5.923, 6.15, 22.849], [6.422, 5.588, 18.095], [2.639, 5.928, 20.777], [2.423, 0.9, 22.845], [5.914, 4.782, 24.326], [0.68, 9.985, 22.361], [0.766, 6.992, 19.45], [4.17, 3.488, 23.95], [2.238, 3.418, 20.365], [9.312, 8.742, 20.652], [4.21, 10.339, 20.029], [7.664, 4.737, 22.368], [5.928, 7.59, 24.376], [0.67, 4.735, 22.365], [9.499, 6.213, 14.438], [9.416, 4.782, 24.322], [2.419, 4.785, 24.323], [4.473, 2.071, 19.142], [4.728, 8.524, 14.536], [4.683, 0.648, 15.766], [2.235, 5.748, 16.84], [0.508, 9.848, 16.821], [8.086, 2.404, 16.456], [7.561, 7.459, 17.088], [1.179, 3.667, 16.558], [2.525, 0.8, 20.771], [0.373, 4.467, 18.143], [4.212, 3.677, 20.383], [8.056, 3.874, 18.641], [3.986, 5.048, 18.763], [9.682, 8.703, 17.469], [9.34, 5.68, 20.712], [8.518, 9.292, 14.367], [8.875, 1.514, 14.594], [8.798, 8.864, 13.018], [-0.019, 2.23, 15.183], [6.137, 5.978, 15.811], [6.56, 5.67, 14.331], [7.633, 9.651, 20.19], [5.358, 3.539, 16.768], [9.032, 0.811, 20.572], [0.655, 7.204, 15.108], [7.713, 7.398, 19.171], [0.09, 4.717, 15.328], [4.422, 7.38, 17.709], [5.697, 6.124, 20.737]]}, "run_times": ["melt and quench of 2 cells with the learned potential PET-MAD, 64 runs (172 atoms): 2,895 to 4,950 s each on 4 vCPUs (AMD EPYC, Intel Xeon).", "r²SCAN relaxation, 128 runs (172 atoms): 465 to 4,455 s each on 16 vCPUs (AMD EPYC, Intel Xeon).", "HSE06 single point, 4 runs (172 atoms): 569 to 924 s each on 16 vCPUs (AMD EPYC)."]}